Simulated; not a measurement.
{"series": "The ions of GeMe₄₋ₙ(NHMe)ₙ, in the gas", "what_changes": "the number of Me ligands that NHMe replaces, n", "about": "These values are gathered from the members' own records, and the series may have further members that aren't given here. A pair of members is compared in the methods that have both. The methods disagree on it if two put it in opposite orders, each by more than any stated margin, and it's otherwise too close to tell if one is within that margin. Signs are counted likewise. A percentage is null where the mean size is within the margin. Agreement between methods doesn't show that they're right.", "quantities": [{"quantity": "the vertical ionisation energy, in eV", "methods_and_checks": ["Single points in PySCF, in a triple-zeta basis with diffuse functions (quadruple zeta for CCSD(T)), on ωB97X-D3(BJ) structures, with a shared spin–orbit shift and, unless the value is vertical, zero-point energy. A member may never have been made. The check that follows covers only the members that are marked as within it. On 58 measured vertical ionisation energies of main-group molecules (all closed-shell, and mostly halides, hydrides and organics), ωB97M-V is off by a mean of 0.14 eV (1.3%), which passes the limit of 3% that was set beforehand, as do its trends."], "members": [{"member": "GeMe4", "ωB97M-V": 10.07, "PBE0-D3(BJ)": 9.83, "r²SCAN-D4": 9.64, "B2GP-PLYP-D3(BJ)": 10.06, "CCSD(T)": 10.24}, {"member": "GeMe3(NHMe)", "ωB97M-V": 8.36, "PBE0-D3(BJ)": 8.14, "r²SCAN-D4": 8.01, "B2GP-PLYP-D3(BJ)": 8.35, "CCSD(T)": 8.43}, {"member": "Ge(NHMe)4", "ωB97M-V": 8.27, "PBE0-D3(BJ)": 7.76, "r²SCAN-D4": 7.37, "B2GP-PLYP-D3(BJ)": 8.12}], "agreement": {"margin": 0.05, "all methods": {"on_each_member's_sign": {"agree": 3, "disagree": 0}, "on_each_pair's_order": {"agree": 3, "disagree": 0}}, "PBE0-D3(BJ) against ωB97M-V": {"on_each_member's_sign": {"agree": 3, "disagree": 0}, "on_each_pair's_order": {"agree": 3, "disagree": 0}, "mean_difference": -0.323, "mean_absolute_difference_as_percent_of_the_mean_size": 3.6, "mean_absolute_difference_in_changes_between_members_as_percent_of_their_mean_size": 16.1}, "r²SCAN-D4 against ωB97M-V": {"on_each_member's_sign": {"agree": 3, "disagree": 0}, "on_each_pair's_order": {"agree": 3, "disagree": 0}, "mean_difference": -0.56, "mean_absolute_difference_as_percent_of_the_mean_size": 6.3, "mean_absolute_difference_in_changes_between_members_as_percent_of_their_mean_size": 30.6}, "B2GP-PLYP-D3(BJ) against ωB97M-V": {"on_each_member's_sign": {"agree": 3, "disagree": 0}, "on_each_pair's_order": {"agree": 3, "disagree": 0}, "mean_difference": -0.0567, "mean_absolute_difference_as_percent_of_the_mean_size": 0.6, "mean_absolute_difference_in_changes_between_members_as_percent_of_their_mean_size": 7.8}, "CCSD(T) against ωB97M-V": {"on_each_member's_sign": {"agree": 2, "disagree": 0}, "on_each_pair's_order": {"agree": 1, "disagree": 0}, "mean_difference": 0.12, "mean_absolute_difference_as_percent_of_the_mean_size": 1.3, "mean_absolute_difference_in_changes_between_members_as_percent_of_their_mean_size": 5.8}}}, {"quantity": "the adiabatic ionisation energy, in eV", "methods_and_checks": ["Single points in PySCF, in a triple-zeta basis with diffuse functions (quadruple zeta for CCSD(T)), on ωB97X-D3(BJ) structures, with a shared spin–orbit shift and, unless the value is vertical, zero-point energy. A member may never have been made. Each ion has the lowest form that any start reached. Other isomers weren't searched for, and may lie lower. The check that follows covers only the members that are marked as within it. On 34 measured adiabatic ionisation energies of main-group molecules (mostly small hydrides, halides and alkyls, and none of Ga, In, Sn or Zn), ωB97M-V is off by a mean of 0.16 eV (1.6%), which passes the limit of 3% that was set beforehand, as do its trends."], "members": [{"member": "GeMe4", "ωB97M-V": 8.99, "PBE0-D3(BJ)": 8.87, "r²SCAN-D4": 8.77, "B2GP-PLYP-D3(BJ)": 8.97, "CCSD(T)": 9.11}, {"member": "GeMe3(NHMe)", "ωB97M-V": 7.69, "PBE0-D3(BJ)": 7.52, "r²SCAN-D4": 7.43, "B2GP-PLYP-D3(BJ)": 7.68, "CCSD(T)": 7.8}, {"member": "Ge(NHMe)4", "ωB97M-V": 7.71, "PBE0-D3(BJ)": 7.49, "r²SCAN-D4": 7.34, "B2GP-PLYP-D3(BJ)": 7.69}], "agreement": {"margin": 0.05, "all methods": {"on_each_member's_sign": {"agree": 3, "disagree": 0}, "on_each_pair's_order": {"agree": 2, "disagree": 0, "too_close_to_tell": 1}}, "PBE0-D3(BJ) against ωB97M-V": {"on_each_member's_sign": {"agree": 3, "disagree": 0}, "on_each_pair's_order": {"agree": 2, "disagree": 0, "too_close_to_tell": 1}, "mean_difference": -0.17, "mean_absolute_difference_as_percent_of_the_mean_size": 2.1, "mean_absolute_difference_in_changes_between_members_as_percent_of_their_mean_size": 7.7}, "r²SCAN-D4 against ωB97M-V": {"on_each_member's_sign": {"agree": 3, "disagree": 0}, "on_each_pair's_order": {"agree": 2, "disagree": 0, "too_close_to_tell": 1}, "mean_difference": -0.283, "mean_absolute_difference_as_percent_of_the_mean_size": 3.5, "mean_absolute_difference_in_changes_between_members_as_percent_of_their_mean_size": 11.5}, "B2GP-PLYP-D3(BJ) against ωB97M-V": {"on_each_member's_sign": {"agree": 3, "disagree": 0}, "on_each_pair's_order": {"agree": 2, "disagree": 0, "too_close_to_tell": 1}, "mean_difference": -0.0167, "mean_absolute_difference_as_percent_of_the_mean_size": 0.2, "mean_absolute_difference_in_changes_between_members_as_percent_of_their_mean_size": 0.8}, "CCSD(T) against ωB97M-V": {"on_each_member's_sign": {"agree": 2, "disagree": 0}, "on_each_pair's_order": {"agree": 1, "disagree": 0}, "mean_difference": 0.115, "mean_absolute_difference_as_percent_of_the_mean_size": 1.4, "mean_absolute_difference_in_changes_between_members_as_percent_of_their_mean_size": 0.8}}}, {"quantity": "the peak of the total cross section for ionisation by electrons, in Å²", "methods_and_checks": ["The binary-encounter-Bethe (BEB) model, on PySCF's Hartree–Fock orbitals with its threshold moved to DFT's ionisation energy, or on G₀W₀'s levels from ωB97X-D3(BJ). Both have core potentials beyond Ne. On 13 measured peak cross sections of main-group molecules (etchants, CO2 and halides of Si, Ga, Ge and Sn), BEB on Hartree–Fock's levels is off by a mean of 1.54 Å² (20.6%), and it misses the limits that were set beforehand (20% in values, 50% in their differences, and 85% of those with the right sign). On those 13, BEB on G₀W₀'s levels is off by 22.7%, and misses the limits too. On 7 more (alcohols, oxides of nitrogen and C2H2), which are too few to judge, the two are off by 12.5% and 20.6%, or 16.1% and 19.5% with a rough value for SiMe4."], "members": [{"member": "GeMe4", "BEB on Hartree–Fock's levels": 15.8, "BEB on G₀W₀'s levels": 16.8}, {"member": "GeMe3(NHMe)", "BEB on Hartree–Fock's levels": 17.5, "BEB on G₀W₀'s levels": 19.3}, {"member": "Ge(NHMe)4", "BEB on Hartree–Fock's levels": 24.0, "BEB on G₀W₀'s levels": 26.7}], "agreement": {"BEB on G₀W₀'s levels against BEB on Hartree–Fock's levels": {"on_each_member's_sign": {"agree": 3, "disagree": 0}, "on_each_pair's_order": {"agree": 3, "disagree": 0}, "mean_difference": 1.83, "mean_absolute_difference_as_percent_of_the_mean_size": 9.6, "mean_absolute_difference_in_changes_between_members_as_percent_of_their_mean_size": 20.7}}}, {"quantity": "the mean static electronic polarisability, in Å³", "methods_and_checks": ["ωB97M-V without its VV10 term, in PySCF, with all electrons in x2c-TZVPPall and diffuse functions. The polarisability is the electronic part alone, from the dipole in small static fields. The check that follows covers only the members that are marked as within it. On 16 measured polarisabilities (of hydrides, halides, three metallocenes and OsO4), ωB97M-V is off by a mean of 0.31 Å³ (3.6%), which passes the limit of 6% that was set beforehand, as do its trends."], "members": [{"member": "GeMe4", "ωB97M-V": 12.4}, {"member": "GeMe3(NHMe)", "ωB97M-V": 13.5}, {"member": "Ge(NHMe)4", "ωB97M-V": 16.9}]}]}